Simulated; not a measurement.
{"formula": "La3AlSi2", "space_group": "Pnma", "property": "electric field gradients and quadrupole couplings", "method": {"name": "r²SCAN", "program": "dft", "known_error": "In our tests on 74 crystals, none a known magnet or with a U, 83 quadrupole couplings lay typically 10% from the measured ones, but small ones can be far off, and in four salts with nearly degenerate d orbitals Fe's Mössbauer splittings were mostly 1.6 to 3 times too large."}, "notes": ["The gradients are for atoms at rest. Vzz is the tensor's principal value of largest size. A coupling is the size of eQVzz/h, for the isotope's tabulated quadrupole moment Q (Stone, IAEA, INDC(NDS)-0833, 2021). A site's number counts its element's sites in the structure's order.", "The gradients are those of the magnetic state, whose order, uneven filling of the orbitals or slight distortion can give a site a gradient or an asymmetry that the structure's symmetry forbids. Where it makes a site's atoms differ, the largest is given. An NQR line leaves out the hyperfine field of that order, which would split it.", "The remaining notes are on the crystal's structure and ground state.", "r²SCAN can give a metal moments that are too large, or that the real one lacks, and can choose the wrong order."], "caution": "Some of these results are doubtful; see the notes after them.", "values": {"sites": {"La1": {"Vzz_1e21_V_per_m2": 4.46, "asymmetry": 0.42, "isotope": "139La", "quadrupole_coupling_size_MHz": 22.2, "highest_NQR_line_MHz": 4.67}, "La2": {"Vzz_1e21_V_per_m2": -6.77, "asymmetry": 0.9, "isotope": "139La", "quadrupole_coupling_size_MHz": 33.7, "highest_NQR_line_MHz": 6.6}, "La3": {"Vzz_1e21_V_per_m2": 14.2, "asymmetry": 0.33, "isotope": "139La", "quadrupole_coupling_size_MHz": 70.7, "highest_NQR_line_MHz": 15.0}, "Al": {"Vzz_1e21_V_per_m2": -0.93, "asymmetry": 0.24, "Vzz_axis": "at 89° to its shortest bond (to Si)", "isotope": "27Al", "quadrupole_coupling_size_MHz": 3.28, "highest_NQR_line_MHz": 0.973}, "Si1": {"Vzz_1e21_V_per_m2": -1.97, "asymmetry": 0.32}, "Si2": {"Vzz_1e21_V_per_m2": 1.92, "asymmetry": 0.15}}}, "structure": {"cell": {"a": 12.278, "b": 4.293, "c": 12.354}, "sites": [["La", "4c", 0.0629, 0.25, 0.1145], ["La", "4c", 0.1899, 0.25, 0.7962], ["La", "4c", 0.3803, 0.25, 0.0622], ["Al", "4c", 0.1374, 0.25, 0.3653], ["Si", "4c", 0.3035, 0.25, 0.4846], ["Si", "4c", 0.4613, 0.25, 0.8179]], "relaxed_in": "r²SCAN", "starting_structure": "a calculated one from the Alexandria database"}, "ground_state": {"method": "r²SCAN", "program": "dft", "energy_above_hull_meV_per_atom": 32, "magnetic_order": "antiferromagnetic", "kind_of_order_is_decided_in_this_method": false}, "notes_on_the_results": {"notes": ["By Löwdin's projections, Al's p orbital along the axis of Vzz holds 0.88 electrons, and the two across it 0.69 each on average. These counts move charge from anions to cations, so they compare only between sites with like neighbours, and to about 0.03 electron. In our tests an imbalance of under 0.2 electron followed the gradient poorly.", "At La1, La2, La3, Si1 and Si2, a coarser mesh of k-points may change the gradient by up to a quarter, or by 0.04 × 10²¹ V/m² where it is small.", "Where the asymmetry is near 1, Vzz's sign and axis say little.", "The remaining notes are on the crystal's structure and ground state.", "The magnetic order is undecided, since the lowest states are too close to rank with confidence."]}, "run_times": {"this_property": ["r²SCAN single point with electric field gradients, 2 runs (24 atoms, spin-polarised): 2.1 min (144 k-points) and 4.6 min (288 k-points) on 16 vCPUs (AMD EPYC).", "r²SCAN single point (24 atoms, 144 k-points, spin-polarised): 2.9 min on 16 vCPUs (AMD EPYC).", "Together these used 2.5 vCPU-hours."]}}